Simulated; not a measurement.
{"property": "formation energy and charge levels of a defect in a 2D semiconductor or insulator", "host": "monolayer MoS₂ (2H)", "formula": "MoS2", "defect": "an adatom of I", "symbol": "I_ad", "series": ["Adatoms on monolayer MoS₂, with what is put in changing", "Monolayers with I as an adatom, with the host changing"], "method": "Plane-wave PAW DFT in our DFT code, on a free-standing monolayer that repeats only in its plane, with no symmetry and no vibrations. r²SCAN+rVV10 made 78 rough relaxations in a cell of 48 sites at one k-point, from different sites, remade bonds, random moves and net spins, and from the lowest neutral shapes among 120 relaxations in the learned potential PET-MAD and in another. r²SCAN+rVV10 relaxed the lowest few at each charge in the main cell of 108 sites at Γ, and HSE06, which has no dispersion here, relaxed the lowest few of those, and each charge's shape at the next. r²SCAN+rVV10 also tried HSE06's lowest. rev-vdW-DF2 relaxed only r²SCAN+rVV10's lowest, or failing that HSE06's. Each of these three functionals has its own lattice, which is held. Forces were brought under 0.025 eV/Å. The charges from −2 to +2 were tried. The screened hybrid is a single point on HSE06's structure. It is r²SCAN with a share of exact exchange that follows the sheet's calculated screening, from 6% at short range to 100% at long range. Spin–orbit coupling is only in the values that name it, which are single points with any moment along the normal. Each listed charge's lowest state in the main cell was tested by our DFT code's search for lower electronic states. A charged cell is corrected to a lone defect by our own form of the dielectric-slab correction (after Komsa and others, Phys. Rev. X 4, 031044), with r²SCAN+rVV10's static polarisabilities and the far atoms' potentials.", "lab_check_and_known_error": "This kind missed its lab check for levels, sites and ionisation energies, and passed it for the type of doping. The levels were measured by tunnelling in Mo and W dichalcogenides on substrates, while these sheets are free, and are themselves uncertain by 0.1 to 0.35 eV. With spin–orbit shifts added, HSE06's one-electron levels missed 21 measured depths by 0.30 eV on average (14% of the gap, against a mark of 10%), mostly by being shallower, and ordered 87% of clearly different pairs rightly. Its charge transition levels missed 12 by 0.29 eV (15%), the screened hybrid's by 0.27 (14%), and both ordered only 55% rightly. HSE06 had the measured type of doping in 24 of 26 cases, and the site, shape or spin in 10 of 14, some of them measured on thicker crystals, and two hosts' ionisation energies missed by 3% on average. Before doubtful measurements were set aside those were 25 of 29, 10 of 15 and, for three hosts, 6%. No formation energy was checked against a measurement. In r²SCAN+rVV10, and mostly in Mo and W dichalcogenides, a cell about twice as large moved formation energies and levels by 0.02 eV on average (under 1% of the mean energy or gap), though a shallow carrier's can move by 0.2. In that functional VASP repeated 49 formation energies to 0.02 eV on average (0.7% of their mean size), and 99 levels to under 0.01 eV (0.3% of the gap). In 59 cases from across this kind, a search with three times the starts found an HSE06 state that was over 0.1 eV lower (4% of a typical gap) at 10 of 195 charges, by up to 0.85 eV, though at none in a Mo or W dichalcogenide.", "definitions": "A defect counts as named while its guests stay near their sites and no other atom leaves its own by most of a bond. Other defects of the same atoms, such as swaps, weren't searched in full. Charge transition levels are thermodynamic, between the lowest shapes and spins found at each charge, and include the weakly screened energy of charging a sheet in vacuum. Of the band gaps, only the screened hybrid's and G₀W₀'s have that energy too, so a level just beyond another method's edge (a negative depth) can be inside a free sheet's gap. The screened hybrid's depths can be a few tenths of an eV too large, as its gap is mostly wider than G₀W₀'s and lacks spin–orbit coupling. A substrate or a dielectric would narrow the gap, and make donors and acceptors shallower. A carrier spreads over the cell if its mean weight on the outer half of the atoms is over 60% of that on all. A charge that is only such a carrier isn't counted, and a method that doesn't hold a charge has no value for its levels. A defect that is positive at mid-gap acts as a donor, and one that is negative as an acceptor, while a neutral one may still be a deep trap. There two charges are given where a level lies within 0.1 eV, and a neutral defect's spread carrier counts as given up. The screening length is 2π times the in-plane polarisability. One-electron levels are Kohn–Sham eigenvalues above that method's valence band, aligned by the far atoms with no charge correction. They're among the ten bands on either side of the last filled one, less those that spread over the cell. Without spin or spin–orbit coupling each holds two electrons. HSE06's solid reservoirs have r²SCAN+rVV10's cells, which are scaled to its own minimum unless they hold layers, chains or molecules. In a limit that is rich in one of the host's elements, the monolayer sets the other's, and no further compound is considered. A method in which the monolayer is unstable against its elements has no such limits. Heights count from the bent sheet, and nearest atoms are in Å from the defect's middle, with z along the normal. Moments are Hirshfeld's. A small v is a vacancy.", "notes": ["At the charge +2, r²SCAN+rVV10 didn't hold a further hole at the defect.", "At the charge -2, r²SCAN+rVV10 didn't hold a further electron at the defect."], "host_values": {"lattice_constants_Å": {"HSE06": [3.15], "r²SCAN+rVV10": [3.172], "rev-vdW-DF2": [3.17]}, "bonds_in_HSE06_Å": {"Mo–S": [2.39]}, "band_gap_eV": {"HSE06": 2.22, "screened hybrid": 2.75, "r²SCAN+rVV10": 1.77, "rev-vdW-DF2": 1.73, "r²SCAN+rVV10 with spin–orbit coupling": 1.73, "G₀W₀ from r²SCAN, on HSE06's structure": 2.49}, "valence_band_from_the_vacuum_eV": {"HSE06": -6.38, "screened hybrid": -6.66, "r²SCAN+rVV10": -6.16, "rev-vdW-DF2": -6.16, "r²SCAN+rVV10 with spin–orbit coupling": -6.12}, "static_screening_length_in_r²SCAN+rVV10_Å": 42.2, "formation_energy_eV_per_formula_unit": {"HSE06": -2.92, "r²SCAN+rVV10": -2.78, "rev-vdW-DF2": -2.68}}, "formation_energy_when_neutral_eV": {"from solid I (Cmce)": {"HSE06": 0.88, "r²SCAN+rVV10": 0.88, "rev-vdW-DF2": 0.86}}, "energy_released_as_the_free_neutral_atom_joins_the_sheet_eV": {"HSE06": 0.25, "r²SCAN+rVV10": 0.57, "rev-vdW-DF2": 0.65}, "charge_with_the_Fermi_level_at_mid_gap": {"HSE06": "0", "screened hybrid": "0", "r²SCAN+rVV10": "0", "rev-vdW-DF2": "0"}, "charges_stable_within_the_gap": {"HSE06": [1, 0, -1], "screened hybrid": [1, 0, -1]}, "charge_transition_levels": [{"transition": "(+1/0)", "from_the_vacuum_eV": {"HSE06": -6.06, "screened hybrid": -6.11, "r²SCAN+rVV10": -6.05, "rev-vdW-DF2": -6.07, "r²SCAN+rVV10 with spin–orbit coupling": -6.06}, "above_the_valence_band_eV": {"HSE06": 0.31, "screened hybrid": 0.55, "r²SCAN+rVV10": 0.11, "rev-vdW-DF2": 0.09, "r²SCAN+rVV10 with spin–orbit coupling": 0.06}, "below_the_conduction_band_eV": {"HSE06": 1.91, "screened hybrid": 2.2, "r²SCAN+rVV10": 1.66, "rev-vdW-DF2": 1.64, "r²SCAN+rVV10 with spin–orbit coupling": 1.67}}, {"transition": "(0/-1)", "from_the_vacuum_eV": {"HSE06": -4.6, "screened hybrid": -4.66, "r²SCAN+rVV10": -4.72, "rev-vdW-DF2": -4.9, "r²SCAN+rVV10 with spin–orbit coupling": -4.7}, "above_the_valence_band_eV": {"HSE06": 1.78, "screened hybrid": 2.0, "r²SCAN+rVV10": 1.44, "rev-vdW-DF2": 1.26, "r²SCAN+rVV10 with spin–orbit coupling": 1.43}, "below_the_conduction_band_eV": {"HSE06": 0.44, "screened hybrid": 0.75, "r²SCAN+rVV10": 0.33, "rev-vdW-DF2": 0.46, "r²SCAN+rVV10 with spin–orbit coupling": 0.3}}], "agreement_of_the_methods": "HSE06, r²SCAN+rVV10 and rev-vdW-DF2 agree on the sign of the formation energy from the elements, and span 0.02 eV, or 2% of the largest. HSE06, screened hybrid, r²SCAN+rVV10 and rev-vdW-DF2 agree on its charge at mid-gap. From the vacuum, the 4 functionals' (+1/0) levels span 0.06 eV, or 3% of HSE06's gap. From the vacuum, the 4 functionals' (0/-1) levels span 0.30 eV, or 14% of HSE06's gap.", "states": [{"charge": 1, "method": "HSE06", "net_spin_μB": 0, "structure": "One I lies 2.30 Å beyond the sheet's outer plane of atoms, in line with a site of S along the normal, with 1 S at 2.38 Å.", "Bader_charges_e": ["I +0.28"], "one_electron_levels_in_the_gap_eV": {"HSE06": ["1.35: empty, 38% on I, 36% on S, 25% on Mo"], "r²SCAN+rVV10 with spin–orbit coupling": ["0.80 (×2): empty"]}, "charge_correction_eV": 0.87, "nearest_atoms": ["I 0.00 0.00 3.87", "S -0.01 0.00 1.49", "S 1.58 -2.75 1.57", "S 3.17 0.00 1.57", "S 1.58 2.76 1.57", "S -1.60 -2.75 1.57", "S -1.60 2.76 1.57", "S -3.19 0.00 1.57"]}, {"charge": 0, "method": "HSE06", "net_spin_μB": 1, "structure": "One I lies 2.88 Å beyond the sheet's outer plane of atoms, in line with a site of S along the normal, with 1 S at 2.91 Å.", "largest_moments_μB": ["I 0.70", "S 0.13"], "Bader_charges_e": ["I -0.12"], "one_electron_levels_in_the_gap_eV": {"HSE06": ["0.07: up, filled, 44% on Mo, 37% on S, 20% on I", "1.50: down, empty, 60% on I, 24% on S, 16% on Mo"], "r²SCAN+rVV10 with spin–orbit coupling": ["0.27: filled", "1.09: empty"]}, "nearest_atoms": ["I 0.00 0.00 4.44", "S 0.00 -0.01 1.53", "S 1.58 2.73 1.55", "S -1.58 2.73 1.55", "S 3.15 -0.01 1.55", "S -3.16 -0.01 1.55", "S 1.58 -2.74 1.55", "S -1.58 -2.74 1.55"]}, {"charge": -1, "method": "HSE06", "net_spin_μB": 0, "structure": "One I lies 2.90 Å beyond the sheet's outer plane of atoms, in a hollow, with 3 S at 3.41 Å. No covalent bond's length joins the I to the sheet.", "Bader_charges_e": ["I -0.61"], "one_electron_levels_in_the_gap_eV": {"HSE06": ["1.13 (×2): filled, 90% on I, 7% on S", "1.23: filled, 71% on I, 17% on S, 12% on Mo"], "r²SCAN+rVV10 with spin–orbit coupling": ["0.40 (×2): filled", "1.18 (×4): filled"]}, "charge_correction_eV": 1.08, "nearest_atoms": ["I 0.00 0.00 4.46", "S 0.00 -1.81 1.57", "S 1.57 0.91 1.57", "S -1.58 0.91 1.57", "S 3.15 -1.81 1.56", "S -3.15 -1.81 1.56", "S 0.00 3.64 1.56"]}], "run_times": ["r²SCAN+rVV10 single point in our DFT code (48 atoms): 16 s on 4 vCPUs (AMD EPYC).", "r²SCAN+rVV10 rough relaxations of the search, up to eight in turn, in our DFT code, 17 runs (49 atoms): 63 to 8,936 s each on 4 vCPUs (AMD EPYC, Intel Xeon).", "relaxations with a learned potential, and not DFT (49 atoms): 7 s on one shared H100.", "relaxations with the learned potential PET-MAD, and not DFT (49 atoms): 104 s on 16 vCPUs (AMD EPYC).", "r²SCAN+rVV10 single point in our DFT code, 5 runs (108 to 109 atoms): 25 to 144 s each on 16 vCPUs (AMD EPYC, Intel Xeon).", "r²SCAN+rVV10 relaxation in our DFT code, 7 runs (109 atoms): 24 to 3,498 s each on 16 vCPUs (AMD EPYC, Intel Xeon).", "HSE06 single point in our DFT code (108 atoms): 13 s on one H200.", "HSE06 relaxation in our DFT code, 7 runs (109 atoms): 11 to 26 s each on one H200.", "HSE06 search for a lower electronic state in our DFT code, 3 runs (109 atoms): 23 to 43 s each on one H200.", "r²SCAN+rVV10 search for a lower electronic state in our DFT code, 3 runs (109 atoms): 114 to 405 s each on 16 vCPUs (AMD EPYC, Intel Xeon).", "screened hybrid single point in our DFT code (108 atoms): 22 s on one H200.", "screened hybrid single point with a search for a lower electronic state in our DFT code, 3 runs (109 atoms): 30 to 59 s each on one H200.", "rev-vdW-DF2 single point in our DFT code (108 atoms): 21 s on 16 vCPUs (AMD EPYC).", "rev-vdW-DF2 relaxation with a search for a lower electronic state in our DFT code, 3 runs (109 atoms): 54 to 82 s each on 16 vCPUs (AMD EPYC, Intel Xeon).", "r²SCAN+rVV10 spin–orbit single point in our DFT code (108 atoms): 10 s on one H200.", "r²SCAN+rVV10 spin–orbit single point with a search for a lower electronic state in our DFT code, 3 runs (109 atoms): 14 to 20 s each on one H200."]}